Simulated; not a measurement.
{"formula": "CaYNi4", "space_group": "F-43m", "property": "relaxed structure and formation energy", "method": {"name": "r²SCAN", "program": "dft", "known_error": "On magnetic metals in our tests, it missed measured formation enthalpies by 0.08 eV per atom and volumes by 2% on average. Its competing phases and elements may have used any of our builds. Put on one zero, their energies agreed within 0.13 meV per atom in nine of ten, but about one magnetic run in fifty ended in another state."}, "notes": ["A learned potential took the relaxation's first steps, and DFT finished it. No distortion of lower symmetry was looked for, except any that an order of spins or orbitals brings, so the crystal may be unstable against one.", "The hull is built from a list of measured and predicted phases of these elements, in the same method. Most of those were relaxed by a learned potential and then loosely by DFT, which in a few left the potential's cell as it was.", "In our tests the cohesive energies of 22 transition metals missed by 0.4 eV per atom on average, and a compound carries its elements' errors in proportion.", "The states at the Fermi level are averaged over about 0.1 eV.", "The formation energy is relative to fcc Ca, hcp Y (ferromagnetic in r²SCAN, unlike the real metal; the moments lower that metal by about 40 meV per Y atom) and ferromagnetic fcc Ni.", "Our list of phases has no other structure of this formula, so none was compared."], "caution": "Some of these results are doubtful; see the notes after them.", "structure": {"cell": {"a": 7.113}, "sites": [["Ca", "4a", 0, 0, 0], ["Y", "4c", 0.25, 0.25, 0.25], ["Ni", "16e", 0.6251, 0.6251, 0.6251]], "relaxed_in": "r²SCAN", "before_relaxation": {"source": "a calculated one from the Open Quantum Materials Database", "space_group": "F-43m", "cell": {"a": 7.161}, "sites": [["Ca", "4a", 0, 0, 0], ["Y", "4c", 0.25, 0.25, 0.25], ["Ni", "16e", 0.6251, 0.6251, 0.6251]]}}, "values": {"formation_energy_eV_per_atom": -0.244, "energy_above_hull_meV_per_atom": 29, "cohesive_energy_eV_per_atom": 4.38, "band_gap_eV": 0.0, "states_at_fermi_level_per_eV_per_atom": 0.96, "unenhanced_sommerfeld_coefficient_mJ_per_K2_per_mol_of_atoms": 2.26, "density_g_per_cm3": 6.71, "volume_Å3_per_atom": 14.99, "magnetic_order": "ferromagnetic", "kind_of_order_is_decided_in_this_method": false, "net_moment_μB_per_formula_unit": 0.32, "dimensions_of_bonding": 3, "is_polar": false, "nearest_neighbours_Å": {"Ni–Ni": 2.51, "Ca–Ni": 2.95, "Y–Ni": 2.95}, "neighbours": {"Ca": "12 Ni at 2.95 Å and 4 Y at 3.08 Å", "Y": "12 Ni at 2.95 Å and 4 Ca at 3.08 Å", "Ni": "6 Ni (3 at 2.51 and 3 at 2.52 Å), 3 Ca at 2.95 Å and 3 Y at 2.95 Å [icosahedron]"}, "lowest_mixture_of_other_formulas": [{"formula": "Y2Ni7", "space_group": "R-3m", "share_of_atoms": 0.5, "formation_energy_eV_per_atom": -0.335, "structure_is_from": "the Materials Project"}, {"formula": "Ca3Ni2", "space_group": "C2/m", "share_of_atoms": 0.278, "formation_energy_eV_per_atom": -0.102, "structure_is_from": "our own calculations"}, {"formula": "YNi3", "space_group": "R-3m", "share_of_atoms": 0.222, "formation_energy_eV_per_atom": -0.349, "structure_is_from": "the Materials Project"}], "energy_above_that_mixture_meV_per_atom": 29}, "notes_on_the_results": {"notes": ["The relaxed crystal is itself among the listed phases, one built by analogy with a form of YMgNi₄.", "The magnetic order is undecided, since the lowest states are too close to rank with confidence. DFT often gives a metal weak moments that the real one lacks, so this one's may not be real."]}, "run_times": {"relaxation_and_ground_state": ["The learned potential PET-OMat, first guess at the structure, which DFT may not use (6 atoms): 7 s on 4 vCPUs (AMD EPYC).", "r²SCAN single point, 10 runs: from 6 s (6 atoms, 8×8×8 k-mesh, light settings) to 46 s (6 atoms, 8×8×8 k-mesh, spin-polarised, light settings) on 4 vCPUs (AMD EPYC), summing to 2.8 min.", "r²SCAN single point (12 atoms, 256 k-points, spin-polarised, light settings): 13 s on 16 vCPUs (AMD EPYC).", "r²SCAN relaxation (6 atoms, 432 k-points, spin-polarised, 4 steps): 21 s on 4 vCPUs (AMD EPYC).", "r²SCAN single point with band energies (6 atoms, 1,024 k-points, bands at 96 k-points, spin-polarised): 30 s on 4 vCPUs (AMD EPYC).", "Together these used 19 vCPU-minutes."]}}